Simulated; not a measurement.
{"material": "amorphous SiO₂/largely crystalline HfO₂ with an oxide layer of 50% Ba and 50% Ta", "family": "dipole layers between amorphous silica and largely crystalline hafnia", "design": {"dopant": "Ta", "codopant": "Ba", "share": 50}, "added_cations_1e14_per_cm2": {"Ba": 3.63, "Ta": 3.63}, "method": "Learned potentials made this structure. NEP89 quenched the two films, and PET-MAD relaxed them, and then, with every mass set to 25 u, melted the middle of the stack at 5000 K, held it at 3200 K for 4.5 ps, cooled it to 1400 K in 9 ps and then to 100 K, and relaxed it. r²SCAN at 500 eV (PAW, Γ point, dipole correction) then relaxed it for up to 12 steps, towards 0.12 eV/Å. Atoms tagged 0 stayed where the potentials put them, and those tagged 2 moved as one body. The undoped stacks' and crystalline oxides' values were calculated beforehand in the DFT code, with the same PAW files. A threshold shift is the vacuum step of a blank, which is the same stack with a layer of HfO₂, less this stack's.", "check_against_measurements": "This method missed its check: for six elements, differences between mean shifts were 0.32 V off, where 0.25 was allowed and predicting no change gives 0.44. That supports a large change's direction, and not its size. The other quantities are unchecked. No measured shift was compared for Ba.", "limits": "There is no silicon channel, gate metal or fixed charge, and the layer was put at the interface by hand. The potentials have no explicit long-range electrostatics. PET-MAD's energies favour large dipoles more than r²SCAN's do, so it probably exaggerates differences between layers. The slab's free faces can set its gap. The melt's height is fixed by an assumed volume for each oxide, which the added thickness mostly repeats.", "note": "This is one small glass. Its step scatters from glass to glass by 0.6 to 1.2 V, depending on the layer, so only the mean of many is a prediction. A state's shares are as the DFT code divides it among the atoms, and another division would give other shares.", "zero_of_the_shifts": "The blank only adds HfO₂ to HfO₂, which should shift nothing, yet its vacuum step lies 0.26 ± 0.05 V from that of the stack with no layer, for an unknown cause. So the zero of these shifts is unsure by about that much, and those from the blank were mostly more negative than the measured ones.", "threshold_shift_of_all_cells_V": {"mean": -0.731, "standard_error": 0.082, "cells": 128, "mean_from_the_stack_with_no_layer": -0.466}, "r2SCAN": {"vacuum_step_hafnia_less_silica_eV": 1.27, "slab_gap_eV": 2.861, "highest_filled_state_shares": {"O": 0.95, "Si": 0.0, "Hf": 0.04, "Ta": 0.0, "Ba": 0.0}, "lowest_empty_state_shares": {"O": 0.67, "Si": 0.3, "Hf": 0.0, "Ta": 0.01, "Ba": 0.02}, "threshold_shift_V": -3.092, "largest_force_left_eV_per_angstrom": 0.307, "dopants": {"Ba": {"effective_coordination_number": 5.58, "oxygen_bond_angstrom": 2.697, "share_of_its_oxygens_on_Si": 0.5, "share_of_its_oxygens_on_Hf": 0.41}, "Ta": {"effective_coordination_number": 4.35, "oxygen_bond_angstrom": 1.899, "share_of_its_oxygens_on_Si": 0.2, "share_of_its_oxygens_on_Hf": 0.47}}, "Si_O_Si_bridges": 43, "oxygens_on_one_Si": 10, "O_O_bonds": 0}, "structure_from_the_learned_potentials": {"cell_angstrom": [10.5, 10.5, 30.0], "elements": "O O Si O O O O O O Si Si Si Si O O Si O Si O O O Si Si O O Si O O Si O O O O Si O Si Si O O Si O O O O O O O O Si O O O Si O O O O Si Si Si Si O Si Si O O O O O Si O O Hf O O Hf O Hf Hf O O O Hf Hf O O Hf O Hf O Hf O O O Hf O Hf O O O O O Hf O O O O O O O O O O O O O O O O Hf O O Hf Hf O O O Hf O O Hf Hf O O O Hf O O Hf Hf O Hf Hf Hf O Ta Ta O O O Ba O O Ba O Ta O O Ba O Ba Ta O O O O", "tags": "1100100101001000111011101110101010011110011010010110010101100001001110102121212121212111222222121111122122221112111121111112112222112222122121221111111111111111111111", "positions_angstrom": [[0.027, 1.076, 12.722], [4.142, 8.462, 10.102], [0.344, 5.976, 6.393], [9.718, 9.804, 5.582], [5.182, 4.395, 11.105], [4.152, 6.838, 8.08], [7.251, 0.693, 5.466], [8.563, 7.268, 11.51], [0.529, 8.757, 7.7], [7.763, 1.427, 10.462], [0.458, 9.596, 9.072], [3.5, 6.407, 6.653], [1.633, 7.87, 13.714], [6.832, 5.11, 6.943], [0.654, 3.058, 8.124], [5.507, 4.121, 6.811], [7.107, 0.046, 9.907], [9.072, 7.985, 12.888], [8.147, 5.999, 9.289], [6.113, 8.684, 8.085], [2.488, 2.108, 12.614], [5.267, 3.253, 9.909], [9.35, 7.074, 10.037], [4.323, 5.068, 6.196], [1.684, 9.4, 10.143], [0.824, 8.554, 16.624], [2.549, 8.369, 12.401], [5.189, 3.599, 8.319], [0.214, 2.064, 9.338], [5.562, 2.706, 5.939], [0.403, 3.768, 12.737], [8.28, 10.356, 7.669], [1.06, 2.456, 10.623], [6.818, 10.139, 8.352], [4.544, 0.043, 5.549], [9.002, 0.652, 13.152], [3.809, 1.636, 11.807], [4.027, 2.254, 10.287], [0.14, 7.663, 13.103], [5.759, 1.071, 6.103], [3.595, 9.379, 7.7], [3.724, 0.04, 11.614], [6.759, 2.65, 10.153], [9.48, 6.137, 7.322], [8.028, 1.396, 12.051], [8.721, 3.647, 7.673], [3.735, 7.748, 5.691], [9.682, 8.697, 9.714], [0.486, 8.895, 6.066], [0.119, 6.164, 10.278], [8.82, 9.563, 12.889], [1.92, 6.02, 6.87], [4.563, 8.34, 8.504], [9.156, 1.947, 9.795], [1.916, 9.595, 5.621], [0.091, 7.167, 17.026], [0.292, 7.362, 5.496], [3.006, 9.202, 11.055], [5.287, 3.918, 12.786], [8.717, 0.44, 6.198], [3.476, 9.358, 6.072], [0.119, 4.393, 5.914], [10.071, 3.192, 6.908], [0.922, 2.355, 12.272], [9.642, 1.796, 6.196], [0.574, 0.648, 8.696], [2.93, 2.063, 16.828], [8.614, 1.063, 14.63], [5.023, 2.27, 12.673], [8.234, 5.179, 7.81], [10.112, 9.604, 16.487], [5.866, 0.78, 7.699], [6.677, 5.913, 23.008], [5.036, 0.496, 18.931], [4.928, 7.027, 22.717], [8.522, 0.308, 16.531], [6.676, 4.54, 24.48], [10.144, 1.755, 19.213], [1.43, 3.25, 24.108], [3.068, 3.674, 19.306], [3.179, 4.541, 24.478], [6.802, 0.414, 20.826], [8.429, 8.5, 24.104], [1.389, 4.579, 20.34], [1.431, 9.755, 22.521], [8.531, 0.343, 18.774], [4.929, 4.409, 20.355], [4.808, 5.785, 18.848], [3.177, 5.913, 23.005], [3.178, 9.79, 24.48], [10.178, 0.667, 23.004], [10.178, 4.543, 24.48], [3.179, 2.1, 24.534], [6.679, 7.35, 24.532], [1.53, 9.869, 20.344], [1.43, 4.504, 22.524], [9.986, 6.904, 18.941], [6.635, 8.404, 20.605], [10.065, 1.775, 16.931], [10.131, 5.713, 20.801], [8.313, 8.15, 18.776], [8.427, 4.505, 22.525], [8.429, 3.249, 24.107], [6.985, 9.337, 15.861], [10.178, 2.102, 24.532], [3.178, 7.349, 24.53], [4.928, 1.778, 22.717], [10.178, 7.353, 24.532], [5.416, 3.203, 18.392], [3.229, 0.383, 20.974], [3.196, 5.498, 20.974], [8.427, 9.754, 22.52], [6.592, 5.697, 20.788], [10.088, 0.435, 20.885], [6.946, 6.592, 16.875], [3.085, 8.474, 20.235], [8.428, 7.029, 22.716], [6.57, 3.156, 20.628], [8.354, 5.61, 18.897], [6.701, 1.66, 19.119], [5.046, 8.333, 18.59], [1.499, 6.171, 19.066], [8.404, 4.247, 20.407], [6.678, 0.664, 23.007], [2.246, 6.412, 14.022], [10.268, 3.184, 20.663], [10.178, 9.793, 24.473], [1.43, 8.5, 24.104], [4.928, 9.751, 22.523], [1.43, 1.781, 22.717], [8.454, 9.501, 20.354], [6.629, 7.005, 19.107], [4.929, 4.502, 22.522], [6.679, 2.1, 24.533], [6.679, 9.791, 24.479], [4.929, 8.497, 24.106], [8.204, 7.242, 14.053], [8.428, 1.781, 22.716], [3.178, 0.664, 23.008], [3.231, 7.197, 18.669], [1.428, 7.03, 22.715], [4.891, 9.636, 20.362], [10.177, 5.915, 23.008], [4.929, 3.249, 24.106], [10.388, 8.502, 20.142], [6.831, 7.571, 15.366], [3.674, 5.726, 15.239], [5.177, 7.055, 14.679], [1.32, 0.749, 18.98], [2.344, 4.512, 16.266], [2.196, 5.344, 11.488], [6.685, 4.206, 13.462], [4.045, 4.691, 13.458], [4.214, 10.195, 16.76], [10.017, 4.272, 15.744], [0.712, 3.298, 16.596], [4.838, 4.437, 16.094], [3.475, 6.915, 16.63], [8.597, 4.548, 11.963], [2.004, 8.794, 17.747], [7.468, 3.854, 16.292], [3.769, 3.526, 17.511], [8.385, 2.913, 18.877], [0.607, 3.694, 18.384], [6.922, 1.41, 17.029], [1.608, 8.701, 15.097]]}, "structure_after_r2SCAN": {"cell_angstrom": [10.5, 10.5, 30.0], "elements": "O O Si O O O O O O Si Si Si Si O O Si O Si O O O Si Si O O Si O O Si O O O O Si O Si Si O O Si O O O O O O O O Si O O O Si O O O O Si Si Si Si O Si Si O O O O O Si O O Hf O O Hf O Hf Hf O O O Hf Hf O O Hf O Hf O Hf O O O Hf O Hf O O O O O Hf O O O O O O O O O O O O O O O O Hf O O Hf Hf O O O Hf O O Hf Hf O O O Hf O O Hf Hf O Hf Hf Hf O Ta Ta O O O Ba O O Ba O Ta O O Ba O Ba Ta O O O O", "tags": "1100100101001000111011101110101010011110011010010110010101100001001110102121212121212111222222121111122122221112111121111112112222112222122121221111111111111111111111", "positions_angstrom": [[-0.027, 0.732, 12.526], [4.151, 8.38, 10.076], [0.344, 5.976, 6.393], [9.718, 9.804, 5.582], [5.038, 4.419, 10.967], [4.152, 6.838, 8.08], [7.251, 0.693, 5.466], [8.425, 7.253, 11.394], [0.529, 8.757, 7.7], [7.738, 1.494, 10.333], [0.458, 9.596, 9.072], [3.5, 6.407, 6.653], [1.483, 7.949, 13.483], [6.832, 5.11, 6.943], [0.654, 3.058, 8.124], [5.507, 4.121, 6.811], [7.091, 0.062, 9.89], [8.883, 8.071, 12.718], [8.111, 6.025, 9.225], [6.113, 8.684, 8.085], [2.447, 1.664, 12.447], [5.208, 3.234, 9.868], [9.294, 7.017, 10.02], [4.323, 5.068, 6.196], [1.757, 9.459, 10.064], [0.596, 8.691, 16.296], [2.527, 8.464, 12.308], [5.189, 3.599, 8.319], [0.17, 2.069, 9.343], [5.562, 2.706, 5.939], [0.555, 3.292, 13.285], [8.28, 10.356, 7.669], [0.808, 2.57, 10.737], [6.818, 10.139, 8.352], [4.544, 0.043, 5.549], [8.882, 0.627, 12.944], [3.86, 1.536, 11.695], [3.961, 2.215, 10.195], [-0.019, 7.927, 12.865], [5.759, 1.071, 6.103], [3.595, 9.379, 7.7], [4.006, -0.051, 11.468], [6.685, 2.651, 10.065], [9.48, 6.137, 7.322], [8.089, 1.561, 11.876], [8.721, 3.647, 7.673], [3.735, 7.748, 5.691], [9.726, 8.649, 9.716], [0.486, 8.895, 6.066], [0.047, 6.09, 10.312], [8.408, 9.598, 12.675], [1.92, 6.02, 6.87], [4.563, 8.34, 8.504], [9.085, 1.906, 9.548], [1.916, 9.595, 5.621], [-0.164, 7.287, 16.521], [0.292, 7.362, 5.496], [3.066, 9.211, 10.987], [5.182, 3.994, 12.627], [8.717, 0.44, 6.198], [3.476, 9.358, 6.072], [0.119, 4.393, 5.914], [10.071, 3.192, 6.908], [0.899, 2.061, 12.351], [9.642, 1.796, 6.196], [0.574, 0.648, 8.696], [2.756, 2.048, 16.308], [8.453, 1.208, 14.327], [4.964, 2.323, 12.568], [8.234, 5.179, 7.81], [9.919, 9.752, 16.034], [5.866, 0.78, 7.699], [6.45, 6.065, 22.458], [4.831, 0.548, 18.383], [4.702, 7.178, 22.168], [8.236, 0.369, 16.15], [6.449, 4.692, 23.931], [9.943, 1.89, 18.654], [1.203, 3.401, 23.559], [2.806, 3.743, 18.881], [2.952, 4.692, 23.929], [6.573, 0.538, 20.302], [8.202, 8.652, 23.554], [1.126, 4.685, 19.812], [1.204, 9.907, 21.972], [8.313, 0.47, 18.267], [4.731, 4.484, 19.853], [4.661, 5.841, 18.372], [2.95, 6.065, 22.456], [2.951, 9.942, 23.93], [9.952, 0.818, 22.454], [9.951, 4.695, 23.931], [2.952, 2.251, 23.985], [6.452, 7.501, 23.983], [1.307, 9.993, 19.762], [1.203, 4.656, 21.975], [9.733, 7.033, 18.449], [6.434, 8.532, 20.136], [9.81, 1.924, 16.396], [9.872, 5.838, 20.261], [8.067, 8.288, 18.252], [8.2, 4.656, 21.976], [8.202, 3.401, 23.558], [6.731, 9.44, 15.426], [9.952, 2.253, 23.983], [2.951, 7.501, 23.981], [4.702, 1.93, 22.168], [9.952, 7.504, 23.982], [5.112, 3.243, 17.942], [2.995, 0.522, 20.4], [2.977, 5.764, 20.341], [8.2, 9.906, 21.97], [6.397, 5.796, 20.282], [9.876, 0.579, 20.323], [6.599, 6.744, 16.469], [2.865, 8.574, 19.868], [8.201, 7.181, 22.167], [6.349, 3.264, 20.124], [8.118, 5.719, 18.354], [6.447, 1.746, 18.632], [4.766, 8.388, 18.183], [1.201, 6.238, 18.522], [8.178, 4.376, 19.893], [6.451, 0.816, 22.458], [1.939, 6.41, 13.683], [10.061, 3.326, 20.107], [9.951, 9.944, 23.924], [1.203, 8.652, 23.555], [4.701, 9.903, 21.974], [1.203, 1.933, 22.168], [8.246, 9.628, 19.853], [6.397, 7.147, 18.659], [4.702, 4.654, 21.973], [6.452, 2.251, 23.984], [6.452, 9.942, 23.93], [4.702, 8.649, 23.557], [8.092, 7.229, 13.87], [8.201, 1.932, 22.167], [2.951, 0.816, 22.459], [3.024, 7.159, 18.483], [1.201, 7.181, 22.166], [4.655, 9.749, 19.866], [9.951, 6.067, 22.459], [4.702, 3.4, 23.556], [10.131, 8.618, 19.656], [6.552, 7.679, 14.958], [3.429, 5.849, 14.954], [4.863, 7.199, 14.289], [1.112, 0.914, 18.422], [2.086, 4.544, 15.8], [2.19, 5.192, 11.287], [6.565, 4.368, 13.28], [3.86, 4.705, 13.205], [3.876, 10.159, 16.289], [9.587, 4.53, 15.274], [0.357, 3.451, 15.942], [4.561, 4.554, 15.767], [3.175, 6.972, 16.356], [8.911, 4.714, 12.705], [1.676, 8.911, 17.516], [7.146, 4.054, 16.144], [3.438, 3.524, 17.075], [8.141, 3.025, 18.387], [0.417, 3.778, 17.764], [6.686, 1.536, 16.552], [1.522, 8.78, 14.855]]}, "run_times": ["melt and quench of 2 cells with the learned potential PET-MAD, 64 runs (166 atoms): 1,967 to 9,373 s each on 4 vCPUs (AMD EPYC, Intel Xeon).", "r²SCAN relaxation, 128 runs (166 atoms): 128 to 1,095 s each on 16 vCPUs (AMD EPYC, Intel Xeon).", "HSE06 single point, 4 runs (166 atoms): 546 to 1,048 s each on 16 vCPUs (AMD EPYC, Intel Xeon)."]}